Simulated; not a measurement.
{"formula": "LiBeP", "space_group": "P4/nmm", "property": "point defect", "of": {"defect": "O on P's site"}, "method": {"name": "r²SCAN supercell at one k-point, searched from several starting structures in PBEsol, corrected for its size, and set against HSE06's band edges", "program": "VASP 6.6.1, with our DFT code for the band edges and the permittivity, and pydefect 0.10.1 for the correction"}, "notes": ["Charges from +1 to −3 were calculated, in a supercell of 60 atoms whose images lie 10.1 Å apart. There, at one mean-value k-point, away from Γ, VASP relaxed 20 defect structures with PBEsol, and then, with r²SCAN, the best at each charge that the defect held. A relaxation stops, often at its first step in the second functional, once it is predicted to gain under 4 meV more in the first or 8 meV in the second, and that gain is counted. One that runs out of steps may have up to 50 meV left. The size correction (after Kumagai and Oba) uses a static permittivity of 10.9 to 16.4 by axis.", "Aligned by the mean electrostatic potential, HSE06's valence-band top lies 0.30 eV below r²SCAN's, and its conduction-band bottom 0.07 eV below r²SCAN's, whose gap is 1.53 eV with the supercell's settings. Unless it is said below, a deep level stays put while those edges move, so its depth changes by that edge's shift.", "O₂ is taken as no richer than at 1000 K and 1 bar, and all else is at 0 K.", "The remaining notes are on the crystal's structure and ground state.", "The gap in r²SCAN is typically 20 to 30% too narrow, by our tests."], "caution": "Some of these results are doubtful; see the notes after them.", "structure": {"origin_choice": 2, "cell": {"a": 3.608, "c": 6.003}, "sites": [["Li", "2c", 0.25, 0.25, 0.3535], ["Be", "2a", 0.75, 0.25, 0], ["P", "2c", 0.25, 0.25, 0.783]], "relaxed_in": "r²SCAN", "starting_structure": "a measured one from the Crystallography Open Database"}, "values": {"host_band_gap_eV": 1.77, "stable_charges": null, "transition_levels": [{"charges": "+1/-1", "above_valence_band_eV": null, "below_conduction_band_eV": null}, {"charges": "-1/-2", "above_valence_band_eV": null, "below_conduction_band_eV": null}], "formation_energy_with_fermi_level_at_valence_band_top_eV": {"+1": 1.16, "-1": null, "-2": 5.81, "-3": 8.19}, "formation_energy_with_fermi_level_in_mid_gap_eV": 2.04, "growth_for_these_energies": {"favours_the_defect": "most", "chemical_potentials_from_elements_at_0_K_eV": {"O": -5.96, "P": -1.4}, "in_equilibrium_with": ["elemental Be", "solid Li₃P from the Materials Project", "solid BeO from the Materials Project"]}, "unpaired_electrons": {"+1": 0, "-1": 0, "-2": 1}}, "ground_state": {"method": "r²SCAN", "program": "our DFT code", "energy_above_hull_meV_per_atom": 0, "magnetic_order": "none"}, "notes_on_the_results": {"notes": ["At a charge of +1, it has 4 Be at 1.73 Å, where P had 4 Be at 2.23 Å and 5 Li at 2.58 to 2.68 Å (of which 5 Li are now 3.28 to 3.67 Å away), and lies 0.9 Å off the site. At a charge of −2, with one unpaired electron and 56% of the atoms' spin on three Be, it has 1 Be at 1.48 Å and 5 Li at 1.81 to 2.09 Å, where P had 4 Be at 2.23 Å and 5 Li at 2.58 to 2.68 Å (of which 3 Be are now 3.19 to 3.22 Å away), and lies 1.0 Å off the site, and one Be atom has moved 1.9 Å towards the defect's site.", "At a charge of −1 it or the atoms near it can rearrange, but the best such structure that was found misses being stable by 0.37 eV where it comes nearest: it has 3 Be at 1.48 to 1.67 Å and 1 Li at 2.01 Å, where P had 4 Be at 2.23 Å and 5 Li at 2.58 to 2.68 Å (of which 4 Li are now 2.93 to 3.79 Å away and 1 Be is now 3.04 Å away), and lies 1.0 Å off the site, and one Be atom has moved 1.6 Å towards the defect's site.", "The following capture's numbers are only for information, and aren't settled, since the energy of one of its two charges isn't. At a charge of −2 the defect can capture a hole from the valence-band top, which frees 1.18 eV. Its luminescence isn't settled, since with the atoms held the charge of −1 came out below its relaxed state, so these numbers are only for information. The relaxation is −0.38 eV within the cell, and −0.22 eV with the correction for its size, which would put the emission's peak at 1.40 eV. This capture is at the level (−1/−2), 1.18 eV above the valence-band top and 0.59 eV below the conduction-band bottom. That isn't among the levels above, since the state at a charge of −1 misses being stable by 0.37 eV where it comes nearest. In that state, it has 3 Be at 1.48 to 1.67 Å and 1 Li at 2.01 Å, where P had 4 Be at 2.23 Å and 5 Li at 2.58 to 2.68 Å (of which 4 Li are now 2.93 to 3.79 Å away and 1 Be is now 3.04 Å away), and lies 1.0 Å off the site, and one Be atom has moved 1.6 Å towards the defect's site.", "At a charge of −1 the search missed a lower structure, that of the next charge, so its energy and levels aren't settled.", "These numbers aren't settled, and are only for information. The charges that came out stable are +1 and −2. With the Fermi level at the valence-band top, the formation energy came out at 4.62 eV at a charge of −1. Counted from the valence-band top, the runs put the level (+1/−2) at 1.55 eV.", "The size correction reaches 1.9 eV, so the energy at a charge of −3 is less sure. Only the nearest neighbours are listed, so longer bonds may be left out."], "on_the_method": {"known_error": "Twenty donors' levels were 0.15 eV from measured ones on average, but the seven deeper than 0.1 eV were 0.4 off and the worst 1.4; formation energies were 0.5 eV off for Schottky and Frenkel pairs, nearly all in halides, and a like calculation of neutral oxygen vacancies was 0.8 eV off."}}, "run_times": {"this_property": ["Our DFT code, r²SCAN single point (6 atoms, 128 k-points): 7 s on 4 vCPUs (Intel Xeon Platinum 8259CL).", "Our DFT code, HSE06 single point with band energies (6 atoms, 128 k-points, bands at 3 k-points): 17 s on 16 vCPUs (AMD EPYC).", "Our DFT code, r²SCAN single point with band energies (6 atoms, 216 k-points, bands at 4 k-points): 5 s on 4 vCPUs (AMD EPYC).", "Our DFT code, r²SCAN DFPT Γ-point phonons, permittivity and Born charges with their ground state (6 atoms, 192 k-points, 600-point k-mesh for the density and further k-points of its own for the field's response): 35 s on 4 vCPUs (AMD EPYC).", "pydefect, finite-size charge corrections, 23 runs: 2 to 3 s each on 4 vCPUs, summing to 50 s.", "Its runs, timed or not, include those on the perfect crystal, and any on an element, but not those behind its hull of competing phases."]}}